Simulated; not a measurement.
{"formula": "Sr5ZnIn4", "space_group": "P4/mmm", "property": "electric field gradients and quadrupole couplings", "method": {"name": "r²SCAN", "program": "dft", "known_error": "In our tests on 74 crystals, 83 quadrupole couplings of various elements lay typically 10% from the measured ones, and within 25% four times in five, though small ones can be far off."}, "notes": ["Spin–orbit coupling is left out, which can move the gradients at and beside In. In our tests it moved some heavy elements' by next to nothing, and Bi's in Bi₂Se₃ by over half."], "caution": "Some of these results are doubtful; see the notes after them.", "values": {"sites": null}, "structure": {"cell": {"a": 4.019, "c": 20.211}, "sites": [["Sr", "1a", 0, 0, 0], ["Sr", "2g", 0, 0, 0.2026], ["Sr", "2g", 0, 0, 0.4055], ["Zn", "1d", 0.5, 0.5, 0.5], ["In", "2h", 0.5, 0.5, 0.101], ["In", "2h", 0.5, 0.5, 0.3039]], "relaxed_in": "r²SCAN", "starting_structure": "a calculated one from the Alexandria database"}, "ground_state": {"method": "r²SCAN", "program": "dft", "energy_above_hull_meV_per_atom": 34, "magnetic_order": "none"}, "notes_on_the_results": {"notes": ["The gradients are for atoms at rest. Vzz is the tensor's principal value of largest size, in 10²¹ V/m², and η its asymmetry. C_Q is the size of eQVzz/h, for ¹¹⁵In, which has spin 9/2 and Q = +772 mb (Stone, IAEA, INDC(NDS)-0833, 2021). A site's number counts its element's sites in the structure's order. None is given as a value, since a gradient at In didn't settle.", "The gradient at In1 didn't settle, since its Vzz of about +0.22 changes by 0.15 on a coarser mesh of k-points.", "At In2, Vzz = −2.78 along c and η = 0, so ¹¹⁵In has C_Q = 51.9 MHz and its highest NQR line at 8.66 MHz.", "By Löwdin's projections, In2's p orbital along the axis of Vzz holds 0.78 electrons, and the two across it 0.71 each on average. These counts move charge from anions to cations, so they compare only between sites with like neighbours, and to about 0.03 electron. In our tests an imbalance of under 0.2 electron followed the gradient poorly.", "Vzz at other sites: Sr1 −0.16, Sr2 −0.15, Sr3 +0.05, Zn +1.08. Vzz at Sr3 is unsure, since it changes much with the k-points.", "At another element's site that isn't called unsure, a coarser mesh of k-points may change the gradient by up to a quarter, or by 0.04 × 10²¹ V/m² where it is small."]}, "run_times": {"this_property": ["r²SCAN single point with electric field gradients, 2 runs (10 atoms): 10 s (576 k-points) and 17 s (1,200 k-points) on 16 vCPUs (AMD EPYC).", "r²SCAN single point (10 atoms, 288 k-points): 32 s on 4 vCPUs (AMD EPYC).", "Together these used 9.3 vCPU-minutes."]}}